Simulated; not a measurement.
{"series": "Core levels of the products of the adsorption of compounds of Ga on amorphous InGaZnO₄ with 6.9 OH per nm²", "what_changes": "the ligands", "about": "These values are gathered from the members' own records, and the series may have further members that aren't given here. A pair of members is compared in the methods that have both. The methods disagree on it if two put it in opposite orders, each by more than any stated margin, and it's otherwise too close to tell if one is within that margin. Signs are counted likewise. A percentage is null where the mean size is within the margin. Agreement between methods doesn't show that they're right.", "quantities": [{"quantity": "Ga 2p3/2 binding energy from the clean face's vacuum level, in eV", "methods_and_checks": ["Plane-wave PAW DFT in VASP 6.6.1, as the difference of total energies with and without a core hole, corrected on a surface for the hole's periodic images. Each functional takes the same structure, which r²SCAN+rVV10 in our DFT code relaxed, mostly from a learned potential's proposal. Each element's binding energies are tied to one measured line, so the functionals' agreement on their size shows little, and it's their changes between members that test them. The runs have a frozen core, and on our test molecules r²SCAN's 2p shifts of Al, Si, P and S were on average 6 to 7% larger than all-electron PySCF's, by up to 0.6 eV, and some metals' were off by as large a share or more. A small shift whose initial- and final-state parts nearly cancel can be off by a larger one. A member with unlike atoms of an element gives the sort that its note names. Unless the quantity names an element, that atom can be of another element from one member to the next, as the one that binds comes first. Outside metals each face has its own zero, its vacuum level, so a change of binding energy between faces includes that of their potentials, and spectra wouldn't show it as it stands. Members can differ in their site and coverage, and their own records have the known errors."], "members": [{"member": "GaCl3", "note": "2p3/2 of Ga in Cl2Ga, bonded to 2 Cl, and to 2 O of the surface; its sort is unchecked against measurements", "r²SCAN": 1123.42, "HSE06": 1123.56, "PBEsol": 1123.12}, {"member": "GaMe3", "note": "2p3/2 of Ga in C2H6Ga, bonded to 2 C, and to 2 O of the surface; its sort is unchecked against measurements", "r²SCAN": 1121.77, "HSE06": 1121.82, "PBEsol": 1121.63}], "agreement": {"margin": 0.1, "all methods": {"on_each_member's_sign": {"agree": 2, "disagree": 0}, "on_each_pair's_order": {"agree": 1, "disagree": 0}}, "HSE06 against r²SCAN": {"on_each_member's_sign": {"agree": 2, "disagree": 0}, "on_each_pair's_order": {"agree": 1, "disagree": 0}, "mean_difference": 0.095, "mean_absolute_difference_as_percent_of_the_mean_size": 0.0, "mean_absolute_difference_in_changes_between_members_as_percent_of_their_mean_size": 5.5}, "PBEsol against r²SCAN": {"on_each_member's_sign": {"agree": 2, "disagree": 0}, "on_each_pair's_order": {"agree": 1, "disagree": 0}, "mean_difference": -0.22, "mean_absolute_difference_as_percent_of_the_mean_size": 0.0, "mean_absolute_difference_in_changes_between_members_as_percent_of_their_mean_size": 9.7}}}, {"quantity": "shift from the substrate's own line, of a surface atom that the species has changed, in eV", "methods_and_checks": ["Plane-wave PAW DFT in VASP 6.6.1, as the difference of total energies with and without a core hole, corrected on a surface for the hole's periodic images. Each functional takes the same structure, which r²SCAN+rVV10 in our DFT code relaxed, mostly from a learned potential's proposal. Each element's binding energies are tied to one measured line, so the functionals' agreement on their size shows little, and it's their changes between members that test them. The runs have a frozen core, and on our test molecules r²SCAN's 2p shifts of Al, Si, P and S were on average 6 to 7% larger than all-electron PySCF's, by up to 0.6 eV, and some metals' were off by as large a share or more. A small shift whose initial- and final-state parts nearly cancel can be off by a larger one. A member with unlike atoms of an element gives the sort that its note names. Unless the quantity names an element, that atom can be of another element from one member to the next, as the one that binds comes first. Outside metals each face has its own zero, its vacuum level, so a change of binding energy between faces includes that of their potentials, and spectra wouldn't show it as it stands. Members can differ in their site and coverage, and their own records have the known errors."], "members": [{"member": "GaCl3", "note": "2p3/2 of surface Zn bonded to 3 O, and to Cl of the species; its sort is unchecked against measurements", "r²SCAN": 0.26, "HSE06": 0.27, "PBEsol": 0.24}, {"member": "GaMe3", "note": "1s of surface O bonded to Ga and Zn, and to Ga of the species; its sort is unchecked against measurements", "r²SCAN": 0.61, "HSE06": 0.6, "PBEsol": 0.62}], "agreement": {"margin": 0.1, "all methods": {"on_each_member's_sign": {"agree": 2, "disagree": 0}, "on_each_pair's_order": {"agree": 1, "disagree": 0}}, "HSE06 against r²SCAN": {"on_each_member's_sign": {"agree": 2, "disagree": 0}, "on_each_pair's_order": {"agree": 1, "disagree": 0}, "mean_difference": 0.0, "mean_absolute_difference_as_percent_of_the_mean_size": 2.3, "mean_absolute_difference_in_changes_between_members_as_percent_of_their_mean_size": 5.7}, "PBEsol against r²SCAN": {"on_each_member's_sign": {"agree": 2, "disagree": 0}, "on_each_pair's_order": {"agree": 1, "disagree": 0}, "mean_difference": -0.005, "mean_absolute_difference_as_percent_of_the_mean_size": 3.4, "mean_absolute_difference_in_changes_between_members_as_percent_of_their_mean_size": 8.6}}}]}